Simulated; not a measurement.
{"formula": "AgSn3Se4", "space_group": "I4/mmm", "property": "orbital make-up of the electronic states", "method": {"name": "r²SCAN+rVV10, with Löwdin's projections of the states", "program": "our DFT code", "known_error": "In our tests on 61 crystals, our DFT code and VASP agreed within 0.05 eV on a centre and 1 point on a share nine times in ten, but another choice of orbitals often changes a share by 10 to 60% of itself, and typically moves a centre by 0.1 eV, or by 0.3 for an early metal's d and 0.7 for a metal's p."}, "notes": ["Our DFT code projects the states on free atoms' orbitals, made orthogonal by Löwdin's method, and our own script averages over energy, so counts and shares are approximate.", "A shell's centre is the mean energy of the middle 80% of its filled states, over all its element's atoms, and its marks are the means around their 10% and 90% points. Its count includes its share of the bonds, so a formally empty shell has one too.", "Energies are from the Fermi level, and states are counted down to −12 eV, or −17 for Sn 5s, Sn 5p and Se 4p. A shell may have gaps between its marks, so its centre is a mean and needn't be a level. Weight in a distant band can pull a mark far out, and the centre too.", "Densities of states are of both spins, and are converged to about 5%, except beside narrow peaks and in dips. Those at the Fermi level are averaged over about 0.1 eV, so beside a steep edge they take in its tail.", "The rest of the states lies in shells that aren't named, such as most elements' outer s, or in no orbital, as between the atoms. Most metals' empty p shells aren't projected on, so their neighbours' counts and shares take in part of that weight.", "These states are calculated without spin–orbit coupling, which would split Se 4p and Sn 5p."], "values": {"filled_shells": {"Ag 4d": {"electrons_per_atom": 9.9, "centre_eV": -3.69, "lower_mark_eV": -4.6, "upper_mark_eV": -2.4}, "Sn 5s": {"electrons_per_atom": 1.8, "centre_eV": -6.18, "lower_mark_eV": -9.7, "upper_mark_eV": -0.8}, "Sn 5p": {"electrons_per_atom": 1.8, "centre_eV": null, "lower_mark_eV": null, "upper_mark_eV": -1.2}, "Se 4p": {"electrons_per_atom": 4.5, "centre_eV": -3.27, "lower_mark_eV": -6.5, "upper_mark_eV": -0.9}}, "states_at_the_fermi_level_per_eV_per_atom": 0.35, "mean_states_per_eV_per_atom_in_ranges_from_the_fermi_level": {"−1.5 to 0 eV": 0.45, "−0.3 to 0 eV": 0.39, "0 to 0.3 eV": 0.28, "0 to 1.5 eV": 0.14}, "shares_at_the_fermi_level_percent": {"Se 4p": 53, "Sn 5s": 22, "Sn 5p": 15, "Ag 4d": 6, "the rest": 5}, "states_at_the_fermi_level_per_eV_per_atom_of_its_element": {"Ag 4d": 0.17, "Sn 5s": 0.2, "Sn 5p": 0.14, "Se 4p": 0.37}}, "structure": {"cell": {"a": 5.828, "c": 11.641}, "sites": [["Ag", "2a", 0, 0, 0], ["Sn", "2b", 0, 0, 0.5], ["Sn", "4d", 0, 0.5, 0.25], ["Se", "4c", 0, 0.5, 0], ["Se", "4e", 0, 0, 0.2471]], "relaxed_in": "r²SCAN+rVV10", "starting_structure": "a calculated one from the Alexandria database"}, "ground_state": {"method": "r²SCAN+rVV10", "program": "our DFT code", "energy_above_hull_meV_per_atom": 40, "magnetic_order": "none"}, "notes_on_the_results": {"notes": ["Part of Sn 5p lies far down, among the s bands, which pull its lower mark down to −13.5 eV, and can pull its centre too, which comes out at −4.80 eV, so neither is given as a value.", "Within 1.5 eV of the Fermi level the density of states, per eV and atom and averaged over about 0.1 eV, is highest (0.50) at −1.00 eV. Within 1.5 eV of the Fermi level it is lowest (0.009) at +0.80 eV."]}, "run_times": {"this_property": ["Our DFT code, r²SCAN+rVV10 single point with density of states (8 atoms, 7×7×7 k-mesh, 13×13×13 k-mesh for the density of states): 17 s on 16 vCPUs (AMD EPYC)."]}}